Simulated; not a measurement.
{"formula": "Ba2FeTaO6", "space_group": "Fm-3m", "property": "relaxed structure and formation energy", "method": {"name": "r²SCAN+U (U = 2.5 eV on Fe)", "program": "dft", "known_error": "On oxides and halides with a U in our tests, it missed measured formation enthalpies by 0.03 eV per atom and volumes by 1% on average. Its competing phases and elements may have used any of our builds. Put on one zero, their energies agreed within 0.13 meV per atom in nine of ten, but about one magnetic run in fifty ended in another state."}, "notes": ["A learned potential took the relaxation's first steps, and DFT finished it. No distortion of lower symmetry was looked for, except any that an order of spins or orbitals brings, so the crystal may be unstable against one.", "The values with spin–orbit coupling rest on a further run, with no atom moved and the spins started along c. All the others leave it out.", "The hull is built from a list of measured and predicted phases of these elements, in the same method. Most of those were relaxed by a learned potential and then loosely by DFT, which in a few left the potential's cell as it was.", "The energies of the metals with a U, and of O₂, F₂ and Cl₂, each have a shift that is fitted to measured formation enthalpies.", "The formation energy is relative to bcc Ba, Fe's fitted energy, bcc Ta and O₂'s fitted energy.", "The relaxed crystal is itself among the listed phases, one from the Materials Project.", "Its gap is called direct or indirect in the zone of the magnetic cell, which is twice as large as the crystal's primitive cell and folds its bands.", "In our tests on oxides, the gap in r²SCAN with a U missed measured ones by 0.5 eV on average, and was about as often too wide as too narrow.", "r²SCAN+U can choose the wrong magnetic order, or give one to a crystal that really has none."], "structure": {"cell": {"a": 8.119}, "sites": [["Ba", "8c", 0.25, 0.25, 0.25], ["Fe", "4a", 0, 0, 0], ["Ta", "4b", 0.5, 0.5, 0.5], ["O", "24e", 0.2538, 0, 0]], "relaxed_in": "r²SCAN+U (U = 2.5 eV on Fe)", "before_relaxation": {"source": "a calculated one from the Materials Project", "space_group": "Fm-3m", "cell": {"a": 8.202}, "sites": [["Ba", "8c", 0.25, 0.25, 0.25], ["Fe", "4a", 0, 0, 0], ["Ta", "4b", 0.5, 0.5, 0.5], ["O", "24e", 0.254, 0, 0]]}}, "values": {"formation_energy_eV_per_atom": -3.003, "energy_above_hull_meV_per_atom": 0, "band_gap_eV": 2.52, "gap_is_direct": false, "least_direct_gap_eV": 2.54, "density_g_per_cm3": 7.54, "volume_Å3_per_atom": 13.38, "magnetic_order": "antiferromagnetic", "kind_of_order_is_decided_in_this_method": true, "net_moment_μB_per_formula_unit": 0.0, "formation_energy_with_spin_orbit_eV_per_atom": -3.001, "band_gap_with_spin_orbit_eV": 2.45, "dimensions_of_bonding": 3, "is_polar": false, "nearest_neighbours_Å": {"Ta–O": 2.0, "Fe–O": 2.06, "Ba–O": 2.87}, "neighbours": {"Ba": "12 O at 2.87 Å [BaO₁₂ cuboctahedron]", "Fe": "6 O at 2.06 Å [FeO₆ octahedron]", "Ta": "6 O at 2.00 Å [TaO₆ octahedron]", "O": "1 Ta at 2.00 Å, 1 Fe at 2.06 Å (Ta–O–Fe 180°) and 4 Ba at 2.87 Å"}, "shortest_distances_of_other_pairs_Å": {"Ba–Fe": 3.52, "Ba–Ta": 3.52}, "lowest_mixture_of_other_formulas": [{"formula": "Ba5Ta4O15", "space_group": "P-3m1", "share_of_atoms": 0.533, "formation_energy_eV_per_atom": -3.408, "structure_is_from": "the Materials Project"}, {"formula": "BaFe2O4", "space_group": "Cmc2_1", "share_of_atoms": 0.311, "formation_energy_eV_per_atom": -2.172, "structure_is_from": "the Materials Project"}, {"formula": "Ba4FeTaO8", "space_group": "Cmmm", "share_of_atoms": 0.156, "formation_energy_eV_per_atom": -2.989, "structure_is_by_analogy": true}], "energy_above_that_mixture_meV_per_atom": -44}, "notes_on_the_results": {"notes": ["Through its 12 O, Ba shares faces with 6 Ba, 4 Fe and 4 Ta, and corners with 12 Ba. Through its 6 O, Fe shares faces with 8 Ba, and corners with 6 Ta. Through its 6 O, Ta shares faces with 8 Ba, and corners with 6 Fe.", "Another structure of this formula, one from our own calculations in space group R-3m, lies 3 meV per atom above the crystal, which counts as a tie, and has nearly the same volume.", "Occupations of the d shells' natural orbitals, out of 1 for each spin, with U = 2.5 eV on Fe: Fe, majority 1.00 × 3, 0.99 × 2 and minority 0.24 × 2, 0.10 × 3."]}, "run_times": {"relaxation_and_ground_state": ["The learned potential PET-OMat, first guess at the structure, which DFT may not use (10 atoms): 9 s on 4 vCPUs (AMD EPYC).", "r²SCAN+U single point, 7 runs (spin-polarised): from 7 s (10 atoms, 4×4×4 k-mesh, light settings) to 17 s (20 atoms, 32 k-points, light settings) on 4 vCPUs (AMD EPYC), summing to 74 s.", "r²SCAN+U single point (20 atoms, 256 k-points, spin-polarised): 15 s on 16 vCPUs (AMD EPYC).", "r²SCAN+U relaxation (10 atoms, 4×4×4 k-mesh, spin-polarised, 4 steps): 11 s on 4 vCPUs (AMD EPYC).", "r²SCAN+U single point (10 atoms, 4×4×4 k-mesh, light settings): 4 s on 4 vCPUs (AMD EPYC).", "r²SCAN+U single point with band energies, 2 runs (20 atoms, 256 k-points, spin-polarised): 15 s (bands at 6 k-points) and 22 s (bands at 39 k-points) on 16 vCPUs (AMD EPYC).", "r²SCAN+U single point with band energies (20 atoms, 25 k-points, bands at 8 k-points, spin-polarised): 20 s on 4 vCPUs (AMD EPYC).", "r²SCAN+U+SOC single point with band energies (20 atoms, 25 k-points, bands at 8 k-points): 49 s on 16 vCPUs (AMD EPYC).", "Together these used 35 vCPU-minutes."]}}